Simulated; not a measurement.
{"formula": "LiGa(NH2)4", "space_group": "P2_1/c", "property": "refractive index and optical absorption", "method": {"name": "r²SCAN+rVV10 by independent particles, moved to HSE06's gap, without excitons, local fields, phonons or spin–orbit coupling", "program": "dft", "known_error": "In our tests on 54 crystals with direct gaps over 1.2 eV, it missed the refractive index measured below the gap by 3% on average, while Abbe numbers were about a quarter too high, and absorption near the edge was often only half the measured."}, "notes": ["Local fields would lower the index and the absorption most for light polarised perpendicular to its layers. In our tests on four layered semiconductors, that index less the one within the layers was 0.2 to 0.6 too high, so a large birefringence may be half the real one, and a small one many times too small or of the wrong sign.", "The remaining notes are on the crystal's structure and ground state.", "The gap in r²SCAN+rVV10 is typically 20 to 30% too narrow, by our tests."], "structure": {"cell": {"a": 5.716, "b": 12.02, "c": 8.6, "beta": 128.2}, "sites": [["Li", "4e", 0.139, 0.1776, 0.0047], ["Ga", "4e", 0.3417, 0.6612, 0.9752], ["N", "4e", 0.0096, 0.5845, 0.744], ["N", "4e", 0.1815, 0.6941, 0.453], ["N", "4e", 0.3352, 0.1671, 0.5393], ["N", "4e", 0.4967, 0.6043, 0.2314], ["H", "4e", 0.0277, 0.6792, 0.305], ["H", "4e", 0.0682, 0.5116, 0.7163], ["H", "4e", 0.1454, 0.0629, 0.739], ["H", "4e", 0.2146, 0.0954, 0.4885], ["H", "4e", 0.3351, 0.6325, 0.5041], ["H", "4e", 0.3411, 0.6179, 0.2515], ["H", "4e", 0.4787, 0.0203, 0.2632], ["H", "4e", 0.428, 0.1707, 0.6854]], "relaxed_in": "r²SCAN+rVV10", "starting_structure": "a calculated one from the Materials Project"}, "values": {"refractive_index_at_long_wavelengths": 1.63, "electronic_permittivity": 2.66, "refractive_index_at_589_nm": 1.65, "refractive_index_at_589_nm_by_polarisation": {"along b": 1.64, "at 16° from a": 1.65, "at 54° from c": 1.67}, "birefringence_at_long_wavelengths": 0.03, "birefringence_at_589_nm": 0.035, "abbe_number": 46, "onset_of_direct_absorption_at_1_per_μm_eV": 4.9, "onset_above_band_gap_eV": 0.1, "onset_of_direct_absorption_at_10_per_μm_eV": 5.95, "direct_absorption_at_589_nm_per_μm": 0, "efficiency_of_an_ideal_solar_cell_0.5_μm_thick_by_direct_absorption_percent": 0.0}, "ground_state": {"method": "r²SCAN+rVV10", "program": "dft", "energy_above_hull_meV_per_atom": 0, "magnetic_order": "none"}, "notes_on_the_results": {"notes": ["Every transition is moved up by 1.11 eV, which makes the least direct gap 4.80 eV, as in HSE06. That is also its band gap.", "The transition across r²SCAN+rVV10's least direct gap, at Γ, is forbidden or nearly so: its Kane energy 2|p|²/m is under 0.01 eV. The first transition at that point whose mean Kane energy is 1 eV or more lies 0.04 eV higher.", "Some polarisation reaches 1 per μm at 4.85 eV, and at 5.42 eV all of them do, a spread of 0.56 eV. The first polarisation lies at 58° from c and the last along b, 90° apart.", "Up to 12 eV, the mean ε₂, smoothed, has peaks of 0.77 at 6.5 eV and 2.6 at 10.5 eV.", "The onsets share the error of HSE06's gap. In our tests on crystals other than halides to which it gave 4 to 6 eV, HSE06 missed 14 measured band gaps by 0.4 eV on average, nearly always too narrow, and 28 edges of absorption by as much, either way."]}, "run_times": {"this_property": ["HSE06 single point with band energies (56 atoms, 12 k-points, bands at 6 k-points): 30 s on 16 vCPUs (AMD EPYC).", "r²SCAN+rVV10 single point with independent-particle optics, 2 runs (56 atoms, 40 k-points): 22 s (1 k-point for the optics, 80 empty bands) and 5.2 min (122 empty bands) on 16 vCPUs (AMD EPYC).", "Together these used 98 vCPU-minutes."]}}